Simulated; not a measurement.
{"formula": "MgGaN", "space_group": "P4/nmm", "property": "shifts of the vibrations at Γ with pressure", "method": {"name": "harmonic modes at Γ, from force constants by perturbation theory in r²SCAN, in cells with 2% less and more volume, with the shape and atoms relaxed", "program": "The DFT code, with our own scripts for the modes and their slopes", "known_error": "In our only test on a metal, Sb, the slope was nearly twice the measured one, while in 14 insulators without moments, half of 62 measured slopes, all under 10 cm⁻¹ per GPa, were met within 0.4."}, "notes": ["A Grüneisen parameter is −d ln ν/d ln V, and a slope is that times the frequency over the bulk modulus, both at zero pressure and 0 K.", "In our tests, two codes' Grüneisen parameters differed by up to 0.15 for lines above 170 cm⁻¹, and mostly by up to 0.4 for those from 90 to 150, and none under 90 was compared. For a line near 90 cm⁻¹ that pressure softens fast, they were −5.9 and −4.4.", "In our tests on 20 non-magnetic metals in r²SCAN, 1.5 times the k-points along each axis changed the highest line's Grüneisen parameter by 3% or less in 18, and by 10 and 14% in the other two.", "The k-points can move a metal's low modes far: in our tests a denser mesh raised one by half in one metal, and made a large imaginary one real in another."], "caution": "Some of these results are doubtful; see the notes after them.", "values": {"highest_mode_slope_cm-1_per_GPa": 4.8, "highest_mode_gruneisen_parameter": 0.69, "least_gruneisen_parameter_of_modes_from_50_cm-1": 0.3, "modes": [{"frequency_cm-1": 140, "symmetry": "Eu", "allowed_in": "infrared", "gruneisen_parameter": 0.3, "slope_cm-1_per_GPa": 0.4, "kinetic_energy_and_motion": "Mg 47%, Ga 35%, N 18%"}, {"frequency_cm-1": 150, "symmetry": "Eg", "allowed_in": "Raman", "gruneisen_parameter": 1.9, "slope_cm-1_per_GPa": 2.5, "kinetic_energy_and_motion": "Ga 97%; shifts GaN groups"}, {"frequency_cm-1": 243, "symmetry": "Eg", "allowed_in": "Raman", "gruneisen_parameter": 0.37, "slope_cm-1_per_GPa": 0.8, "kinetic_energy_and_motion": "Mg 74%, N 23%"}, {"frequency_cm-1": 260, "symmetry": "A1g", "allowed_in": "Raman", "gruneisen_parameter": 0.98, "slope_cm-1_per_GPa": 2.2, "kinetic_energy_and_motion": "Ga 89%; shifts GaN groups"}, {"frequency_cm-1": 319, "symmetry": "A2u", "allowed_in": "infrared", "gruneisen_parameter": 0.8, "slope_cm-1_per_GPa": 2.3, "kinetic_energy_and_motion": "Mg 75%, Ga 25%"}, {"frequency_cm-1": 319, "symmetry": "Eu", "allowed_in": "infrared", "gruneisen_parameter": 3.28, "slope_cm-1_per_GPa": 9.2, "kinetic_energy_and_motion": "N 69%, Mg 31%; turns GaN groups"}, {"frequency_cm-1": 344, "symmetry": "Eg", "allowed_in": "Raman", "gruneisen_parameter": 2.92, "slope_cm-1_per_GPa": 8.9, "kinetic_energy_and_motion": "N 76%, Mg 24%; turns GaN groups"}, {"frequency_cm-1": 350, "symmetry": "A1g", "allowed_in": "Raman", "gruneisen_parameter": 0.95, "slope_cm-1_per_GPa": 2.9, "kinetic_energy_and_motion": "Mg 97%"}, {"frequency_cm-1": 653, "symmetry": "A2u", "allowed_in": "infrared", "gruneisen_parameter": 0.85, "slope_cm-1_per_GPa": 4.9, "kinetic_energy_and_motion": "N 87%; stretches Ga–N"}, {"frequency_cm-1": 778, "symmetry": "A1g", "allowed_in": "Raman", "gruneisen_parameter": 0.69, "slope_cm-1_per_GPa": 4.8, "kinetic_energy_and_motion": "N 91%; stretches Ga–N"}], "bulk_modulus_GPa": 113, "percent_change_of_axes_for_1_percent_of_volume": {"a": 0.39, "c": 0.22}}, "structure": {"origin_choice": 2, "cell": {"a": 3.176, "c": 7.443}, "sites": [["Mg", "2c", 0.25, 0.25, 0.1271], ["Ga", "2c", 0.25, 0.25, 0.5909], ["N", "2c", 0.25, 0.25, 0.8401]], "relaxed_in": "r²SCAN", "starting_structure": "a guess, made by putting other elements into another crystal's structure, and relaxing or resizing it with learned potentials"}, "ground_state": {"method": "r²SCAN", "program": "dft", "energy_above_hull_meV_per_atom": 70, "magnetic_order": "none"}, "notes_on_the_results": {"notes": ["If it's really a metal, free electrons largely hide the infrared lines.", "In its harmonic spectrum, by frozen waves, a mode at Γ or on the zone's boundary is too soft, beside the calculation's noise, to be sure of its frequency or that it's real."]}, "run_times": {"this_property": ["r²SCAN relaxation in a fixed cell, 5 runs (6 atoms, 1,152 k-points): from 6 s to 8 s (both of those: 3 steps) on 16 vCPUs, summing to 34 s.", "r²SCAN DFPT Γ-point phonons with their ground state, 3 runs (6 atoms, 1,152 k-points): 2.0 to 3.0 min each on 16 vCPUs (Intel Xeon), summing to 7.2 min.", "Together these used 2.1 vCPU-hours."]}}